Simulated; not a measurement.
{"formula": "Ba3Fe2HfO8", "space_group": "P-3m1", "property": "refractive index and optical absorption", "method": {"name": "r²SCAN+U by independent particles, moved to HSE06's gap, without excitons, local fields, phonons or spin–orbit coupling", "program": "dft", "known_error": "We have no test on magnets, and in our tests on 54 other crystals with direct gaps over 1.2 eV, it missed the refractive index measured below the gap by 3% on average."}, "notes": ["In a magnet one shift for all transitions is crude, and those within an ion's own shell, which colour many such crystals, are missing.", "The onsets share the error of HSE06's gap. In our tests on 44 magnetic insulators of 3d metals, HSE06 missed the measured gap, mostly an edge of absorption, by 0.7 eV on average, and was usually too wide.", "Coordinates of k are in the reciprocal axes of the conventional cell.", "The remaining notes are on the crystal's structure and ground state.", "In our tests on oxides, the gap in r²SCAN with a U missed measured ones by 0.5 eV on average, and was about as often too wide as too narrow.", "r²SCAN+U can choose the wrong magnetic order, or give one to a crystal that really has none."], "values": {"refractive_index_at_long_wavelengths": 1.97, "electronic_permittivity": 3.88, "refractive_index_at_589_nm": 2.02, "refractive_index_at_589_nm_by_polarisation": {"across c": 1.97, "along c": 2.11}, "birefringence_at_long_wavelengths": 0.13, "birefringence_at_589_nm": 0.144, "abbe_number": 27, "onset_of_direct_absorption_at_1_per_μm_eV": 4.29, "onset_above_band_gap_eV": 0.12, "onset_of_direct_absorption_at_10_per_μm_eV": 4.84, "direct_absorption_at_589_nm_per_μm": 0, "efficiency_of_an_ideal_solar_cell_0.5_μm_thick_by_direct_absorption_percent": 0.0}, "structure": {"cell": {"a": 5.867, "c": 7.476}, "sites": [["Ba", "1a", 0, 0, 0], ["Ba", "2d", "1/3", "2/3", 0.3405], ["Fe", "2d", "1/3", "2/3", 0.7778], ["Hf", "1b", 0, 0, 0.5], ["O", "2d", "1/3", "2/3", 0.0169], ["O", "6i", 0.1636, 0.8364, 0.6676]], "relaxed_in": "r²SCAN+U (U = 2.5 eV on Fe)", "starting_structure": "a calculated one from the Alexandria database"}, "ground_state": {"method": "r²SCAN+U", "program": "dft", "energy_above_hull_meV_per_atom": 65, "magnetic_order": "antiferromagnetic"}, "notes_on_the_results": {"notes": ["Every transition is moved up by 1.09 eV, which makes the least direct gap 4.29 eV, as in HSE06. The band gap in HSE06 is 4.17 eV, and without phonons nothing is absorbed between the two.", "The transition across r²SCAN+U's least direct gap, at a point near k = (0, 0.22, 0.06), is weak: its Kane energy 2|p|²/m is 0.06 eV, as a mean over polarisations (0.02 across c and 0.13 along c). The first transition at that point whose mean Kane energy is 1 eV or more lies 2.27 eV higher.", "Up to 11 eV, the mean ε₂, smoothed by 0.1 eV, has peaks of 2.6 at 5.2 eV, 4.5 at 5.7 eV, 3.1 at 7.3 eV and 4.8 at 8.5 eV."]}, "run_times": {"this_property": ["HSE06 single point with band energies (14 atoms, 36 k-points, bands at 4 k-points, spin-polarised): 53 s on 16 vCPUs (AMD EPYC).", "r²SCAN+U single point with independent-particle optics (14 atoms, 240 k-points, 145 bands, k·p interpolation between the k-points, spin-polarised): 69 s on 16 vCPUs (AMD EPYC).", "r²SCAN+U single point with independent-particle optics (14 atoms, 240 k-points, 1 k-point for the optics, 54 empty bands, spin-polarised): 34 s on 16 vCPUs (AMD EPYC).", "Together these used 42 vCPU-minutes."]}}